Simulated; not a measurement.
{"formula": "BiCu3S3", "space_group": "P2_12_12_1", "property": "point defect", "of": {"defect": "S on Bi's site"}, "method": {"name": "r²SCAN supercell at one k-point, searched from several starting structures in PBEsol, corrected for its size, and set against HSE06's band edges", "program": "VASP 6.6.1, with our DFT code for the band edges and the permittivity, and pydefect 0.10.1 for the correction"}, "notes": ["Charges from +1 to −3 were calculated, in a supercell of 56 atoms whose images lie 10.2 Å apart. There, at one mean-value k-point, away from Γ, VASP relaxed 22 defect structures with PBEsol, and then, with r²SCAN, the best at each charge that the defect held. A relaxation stops, often at its first step in the second functional, once it is predicted to gain under 4 meV more in the first or 8 meV in the second, and that gain is counted. One that runs out of steps may have up to 50 meV left. The size correction (after Kumagai and Oba) uses a static permittivity of 12.9 to 15.9 by axis.", "Only the nearest neighbours are listed, so longer bonds may be left out.", "The remaining notes are on the crystal's structure and ground state.", "r²SCAN puts Cu's and Ag's filled d levels too high, so such a compound's gap is typically 0.6 to 1.1 eV too narrow, and can close.", "With spin–orbit coupling a gap in r²SCAN is usually too narrow, so it needn't be nearer the real one than the gap without."], "caution": "Some of these results are doubtful; see the notes after them.", "structure": {"cell": {"a": 6.659, "b": 7.73, "c": 10.46}, "sites": [["Bi", "4a", 0.1232, 0.1961, 0.263], ["Cu", "4a", 0.0256, 0.5599, 0.5417], ["Cu", "4a", 0.0645, 0.1734, 0.5962], ["Cu", "4a", 0.1282, 0.3637, 0.9145], ["S", "4a", 0.0932, 0.8088, 0.4271], ["S", "4a", 0.1019, 0.8271, 0.0585], ["S", "4a", 0.118, 0.5514, 0.7491]], "relaxed_in": "r²SCAN", "starting_structure": "a measured one from the Crystallography Open Database"}, "values": {"host_band_gap_eV": 1.71, "stable_charges": [-1, -2, -3], "further_charges_may_be_stable": true, "transition_levels": [{"charges": "-1/-2", "above_valence_band_eV": null, "below_conduction_band_eV": null}, {"charges": "-2/-3", "above_valence_band_eV": null, "below_conduction_band_eV": null}], "formation_energy_with_fermi_level_at_valence_band_top_eV": {"-1": 3.0, "-2": null, "-3": 5.36}, "formation_energy_with_fermi_level_in_mid_gap_eV": 2.15, "growth_for_these_energies": {"favours_the_defect": "most", "chemical_potentials_from_elements_at_0_K_eV": {"S": -0.67, "Bi": -0.11}, "in_equilibrium_with": ["the phases into which the crystal would decompose, in its place", "elemental Cu", "solid Cu₃S₂ (structure by analogy)", "solid BiCuS₂ from the Materials Project"]}, "unpaired_electrons": {"-1": 0, "-2": 1, "-3": 0}}, "ground_state": {"method": "r²SCAN", "program": "our DFT code", "energy_above_hull_meV_per_atom": 12, "magnetic_order": "none"}, "notes_on_the_results": {"notes": ["Aligned by the mean electrostatic potential, HSE06's valence-band top lies 0.70 eV below r²SCAN's, and its conduction-band bottom level with r²SCAN's, whose gap is 1.00 eV with the supercell's settings. These values leave out spin–orbit coupling, which narrows the ground state's gap by 0.38 eV. Unless it is said below, a deep level stays put while those edges move, so its depth changes by that edge's shift.", "It isn't clear whether one of its orbitals shifts with a band edge from r²SCAN to HSE06, which leaves its donor level (between 1.15 and 1.71 eV below the conduction-band bottom), its acceptor level (between 0.07 and 0.56 eV above the valence-band top), its level (−1/−2) and its level (−2/−3) unsettled.", "At a charge of +1, it has 3 S at 2.11 to 2.67 Å, where Bi had 3 S at 2.60 Å, and lies 0.5 Å off the site. At a charge of −1, it has 2 S at 2.15 Å, where Bi had 3 S at 2.60 Å (of which 1 S is now 3.14 Å away), and lies 1.2 Å off the site, and one S atom has moved 0.9 Å away from the defect's site. At a charge of −2, with one unpaired electron and 53% of the atoms' spin on five Cu and three S, it has 1 S at 2.15 Å and 2 Cu at 2.29 to 2.56 Å, where Bi had 3 S at 2.60 Å (of which 2 S are now 3.00 to 3.37 Å away), and lies 1.8 Å off the site, and one Cu atom has moved 0.9 Å off its site. At a charge of −3, it has 1 S at 2.21 Å and 2 Cu at 2.31 to 2.54 Å, where Bi had 3 S at 2.60 Å (of which 2 S are now 2.93 to 3.90 Å away), and lies 1.8 Å off the site, and one S atom has moved 0.9 Å away from the defect's site.", "These energies put the crystal 12 meV per atom above its competing phases of other formulas, which is within the functional's error, so it is taken as level with them, which narrows the chemical potentials' range or fixes them.", "At a charge of −2 the defect can capture a hole from the valence-band top, which frees 1.09 eV. Its luminescence isn't settled, since its level (−1/−2) turns on whether one of its orbitals moves with a band edge, which is in doubt, so these numbers are only for information. The atoms then move, by 15.2 amu^½ Å in mass-weighted distance, and give 0.27 eV to phonons, so the emission peaks at 0.82 eV. Of that relaxation, 0.10 eV is the correction for the cell's size, mostly for the ions' polarisation beyond it. The motion and its forces are only those within the cell. By the forces that set off that motion, the phonons' mean energy is 10 meV, and so the Huang–Rhys factor is 26. That makes the band 0.12 eV wide at half its height in the cold, and 0.28 eV at 300 K. The two states' parabolas cross 0.63 eV up, which is the classical barrier to capture without light. Any error in HSE06's gap passes into these energies.", "At a charge of −3 at least one starting structure didn't settle, or rearranged the whole cell, and is left out.", "The energy at a charge of +1 turns on whether one of its orbitals shifts with a band edge from r²SCAN to HSE06, so neither that nor its levels are settled. Whether a charge more positive than −1 is stable isn't known, since that turns on an energy that this method can't give.", "These numbers aren't settled, and are only for information. With the Fermi level at the valence-band top, the formation energy came out at 1.88 eV at a charge of +1 and 4.09 eV at −2. Counted from the valence-band top, the runs put the level (+1/−1) at 0.56 eV, the level (−1/−2) at 1.09 eV and the level (−2/−3) at 1.27 eV.", "The remaining notes are on the crystal's structure and ground state.", "The ground state's band edges weren't searched for again with spin–orbit coupling, so its gap with that may be too wide."], "on_the_method": {"known_error": "This sort of defect wasn't checked systematically, but donors' levels deeper than 0.1 eV were 0.4 eV from measured ones on average, and anion vacancies' 0.6 eV; formation energies were 0.5 eV off for Schottky and Frenkel pairs, nearly all in halides, and a like calculation of neutral oxygen vacancies was 0.8 eV off."}}, "run_times": {"this_property": ["Our DFT code, r²SCAN single point (28 atoms, 24 k-points): 42 s on 4 vCPUs (AMD EPYC).", "Our DFT code, HSE06 single point with band energies (28 atoms, 36 k-points, bands at 4 k-points): 11 min on 32 vCPUs (Intel Xeon).", "Our DFT code, r²SCAN single point with band energies (28 atoms, 54 k-points, bands at 4 k-points): 18 s on 16 vCPUs (Intel Xeon).", "Our DFT code, r²SCAN DFPT Γ-point phonons, permittivity and Born charges with their ground state (28 atoms, 54 k-points, further k-points of its own for the field's response): 6.0 min on 16 vCPUs (AMD EPYC).", "pydefect, finite-size charge corrections, 24 runs: 2 to 3 s each on 4 vCPUs, summing to 54 s.", "Its runs, timed or not, include those on the perfect crystal, and any on an element, but not those behind its hull of competing phases."]}}